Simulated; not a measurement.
{"formula": "MnVSe4", "space_group": "C2/m", "property": "plasma frequency and Fermi velocity", "method": {"name": "r²SCAN+rVV10", "program": "The DFT code and BoltzTraP2 26.3.1", "known_error": "In our tests on 28 metals, its plasma frequencies missed the measured ones by 13% in the median and were mostly too high, most of all in the magnets Fe and FeSn, at 1.7 and 2.6 times the measured."}, "notes": ["BoltzTraP2 interpolated the bands from 463 irreducible k-points. The sums over the Fermi surface are at 300 K, without spin–orbit coupling. The plasma frequency is Drude's, unscreened. All electrons are taken to have one mean free path λ, which isn't calculated. Correlations that make electrons heavier are left out.", "These are the figures of the magnetic order that is given, and can change much with that order.", "The remaining notes are on the crystal's structure and ground state.", "Without a U, r²SCAN+rVV10 can turn an insulating sulfide or selenide with moments into a metal, as r²SCAN did GaV₄S₈ in our tests, though most such metals had no gap in HSE06 either.", "r²SCAN+rVV10 can give a metal moments that are too large, or that the real one lacks, and can choose the wrong order."], "structure": {"cell": {"a": 13.204, "b": 3.461, "c": 6.166, "beta": 118.14}, "sites": [["Mn", "2a", 0, 0, 0], ["V", "2d", 0, 0.5, 0.5], ["Se", "4i", 0.1247, 0, 0.455], ["Se", "4i", 0.376, 0, 0.04]], "relaxed_in": "r²SCAN+rVV10", "starting_structure": "a calculated one from the Alexandria database"}, "values": {"plasma_frequency_eV": 2.26, "rms_fermi_velocity_1e5_m_per_s": 3.64, "resistivity_times_mean_free_path_1e-16_ohm_m2": 37.4, "lowest_plasma_frequency_eV": 1.7, "highest_plasma_frequency_eV": 2.56, "resistivity_times_mean_free_path_along_best_axis_1e-16_ohm_m2": 29.4, "resistivity_times_mean_free_path_along_worst_axis_1e-16_ohm_m2": 74.8, "spin_polarisation_of_current_percent": 31}, "ground_state": {"method": "r²SCAN+rVV10", "program": "dft", "energy_above_hull_meV_per_atom": 6, "magnetic_order": "ferromagnetic"}, "notes_on_the_results": {"notes": ["The plasma frequency is 2.56 eV along b, 2.43 at 5° from c and 1.70 at 5° from the normal to the bc plane, with a root mean square of 2.26.", "The resistivity times λ is 29.4 × 10⁻¹⁶ Ω m² at 4° from c, 30.4 along b and 74.8 at 4° from the normal to the bc plane, with a harmonic mean of 37.4.", "The mean plasma frequency is 1.83 eV for the majority spin and 1.33 eV for the minority spin, which add in squares. In these sums the two spins have 0.25 and 0.06 states per eV and atom, with root-mean-square velocities of 3.29 and 4.78 × 10⁵ m/s. With one relaxation time, the current's spin polarisation is 31%, in favour of the majority spin."]}, "run_times": {"this_property": ["r²SCAN+rVV10 single point with band energies, 3 runs (6 atoms, 768 k-points, spin-polarised): from 20 s (bands at 320 k-points) to 22 s (bands at 463 k-points) on 16 vCPUs (AMD EPYC), summing to 63 s.", "BoltzTraP2, band interpolation and Boltzmann transport, 2 runs (6 atoms, 8 bands): 6 s (463 irreducible k-points) and 7 s (176 irreducible k-points) on 4 vCPUs (AMD EPYC).", "Together these used 18 vCPU-minutes."]}}